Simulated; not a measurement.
{"material": "amorphous Si₀.₉Y₀.₁O₁.₉₅ on Ge", "family": "amorphous insulators on silicon, germanium and other cubic channels", "design": {"channel": "Ge", "host": "Si", "guest": "Y", "share": 0.1, "nitrogen": 0}, "what": "one periodic stack of amorphous Si₀.₉Y₀.₁O₁.₉₅ and Ge(001), with two interfaces", "formula": "Y4Ge88O104Si41", "method": "A stack is periodic, with two abrupt interfaces on Ge(001), and has no native oxide, interlayer, hydrogen or fixed charge. The insulator has just enough extra anions to take the electrons of the faces' cut bonds. The insulator was melted and quenched between the faces by the learned potential PET-MAD, with every mass set to 25 u, under restraints that keep the channel whole, its back bonds free of anions, the anions apart and the film unpolarised. Then r²SCAN relaxed it for up to about eight steps at one k-point, with the channel's inner planes held, and lined up the two sides by the potentials at their atoms. The insulator's edges are medians over 6 cells of the glass alone, which PET-MAD quenched and r²SCAN relaxed. They are from PBE0 with 1/ε∞ of exact exchange, in one snapshot of PET-MAD's zero-point and 300 K vibrations. The channel's edges are HSE06's at r²SCAN's lattice, with the valence edge raised as spin–orbit coupling raises r²SCAN's. The code is our DFT code, but for the channel's lattice and spin–orbit shift and the glass's ε∞, which are VASP's.", "check_against_measurements": {"summary": "This method failed its check, against internal photoemission from one group on 12 channels and photoemission from seven groups on silicon. Between channels, a change in the insulator's conduction edge over the channel's valence edge was 0.68 eV off (root mean square), where 0.5 was allowed and predicting no change gives 0.70. A change of insulator was 0.69 eV off for electrons, against 0.64, and 0.87 for holes, against 0.92. Without silica, both were about twice as far off as predicting no change. Against internal photoemission, the conduction edges of insulators other than silica lay 0.5 eV too low on silicon, on average, and 0.5 eV too high on germanium. Barriers for holes were 0.7 eV too high on average, and Al₂O₃'s and HfO₂'s on silicon 0.9 to 2.3 eV too high. Nine of the alloy channels weren't compared, SiGe among them. The channel's gap, which the barrier for electrons subtracts, is unchecked, as are the density, the permittivity and the bonds.", "properties": {}}, "caveats": ["The potential feels no long-range field, and it sets where the ions near the interface end up, and so the interface's dipole. Melting eight pairs again in r²SCAN moved their mean barriers by up to 0.7 eV, and the standard errors leave that out.", "A stack has a gap if r²SCAN gives it over 0.3 eV at its one k-point. The others are averaged in, and the mean is unsound if they are the majority.", "By our own rule, a cell is partly crystallised if its cations' strongest Bragg peak is over half a perfect crystal's. Glassy ones have 0.15 to 0.4 of it, and some lie between.", "The hybrid's gaps of these glasses can miss those of real films by about 2 eV either way. Silica's is 9.9 eV against a measured 8.9 (Afanas'ev and Stesmans, 2000)."], "this_stack": {"electron_barrier_ev": 4.5, "hole_barrier_ev": 3.733, "r2scan_gap_at_one_k_point_ev": 0.765}, "mean_of_all_stacks": {"electron_barrier_ev": 4.234, "hole_barrier_ev": 4.007, "percent_with_a_gap": 60.0}, "partly_crystallised": false, "strongest_bragg_peak_of_the_cations": 0.184, "mean_atom_of_the_channel_faces": {"bonds_to_insulator_anions": 2.0, "bonds_to_insulator_cations": 0.062, "bonds_along_the_face": 0.0, "share_with_under_four_bonds": 0.062}, "largest_force_left_ev_angstrom": 0.059, "quench_ps": 13.8, "structure_from_learned_potential": {"lattice_angstrom": [[11.361, 0.0, 0.0], [0.0, 11.361, 0.0], [0.0, 0.0, 32.852]], "sites_fractional": [["Ge", 0.0036, 0.9896, 0.4303], ["Ge", 0.2754, 0.2509, 0.4233], ["Ge", 0.0039, 0.487, 0.4265], ["Ge", 0.2154, 0.7065, 0.4369], ["Ge", 0.5267, 0.0117, 0.4323], ["Ge", 0.7175, 0.2471, 0.4388], ["Ge", 0.4784, 0.4628, 0.4234], ["Ge", 0.7799, 0.7606, 0.4288], ["Ge", 0.133, 0.3689, 0.3856], ["Ge", 0.3882, 0.1113, 0.3858], ["Ge", 0.1348, 0.8645, 0.3898], ["Ge", 0.3723, 0.6231, 0.3914], ["Ge", 0.626, 0.3642, 0.3838], ["Ge", 0.8725, 0.1374, 0.396], ["Ge", 0.636, 0.8761, 0.3894], ["Ge", 0.8824, 0.6167, 0.3858], ["Ge", 0.9983, 0.2482, 0.3471], ["Ge", 0.2513, 0.9958, 0.3462], ["Ge", 0.0012, 0.7509, 0.3452], ["Ge", 0.2519, 0.5023, 0.3451], ["Ge", 0.4989, 0.244, 0.3429], ["Ge", 0.7565, 0.0065, 0.3476], ["Ge", 0.5015, 0.7515, 0.3485], ["Ge", 0.7482, 0.4996, 0.3452], ["Ge", 0.125, 0.125, 0.3026], ["Ge", 0.375, 0.375, 0.3026], ["Ge", 0.125, 0.625, 0.3026], ["Ge", 0.375, 0.875, 0.3026], ["Ge", 0.625, 0.125, 0.3026], ["Ge", 0.875, 0.375, 0.3026], ["Ge", 0.625, 0.625, 0.3026], ["Ge", 0.875, 0.875, 0.3026], ["Ge", 0.0, 0.0, 0.2594], ["Ge", 0.25, 0.25, 0.2594], ["Ge", 0.0, 0.5, 0.2594], ["Ge", 0.25, 0.75, 0.2594], ["Ge", 0.5, 0.0, 0.2594], ["Ge", 0.75, 0.25, 0.2594], ["Ge", 0.5, 0.5, 0.2594], ["Ge", 0.75, 0.75, 0.2594], ["Ge", 0.125, 0.375, 0.2161], ["Ge", 0.375, 0.125, 0.2161], ["Ge", 0.125, 0.875, 0.2161], ["Ge", 0.375, 0.625, 0.2161], ["Ge", 0.625, 0.375, 0.2161], ["Ge", 0.875, 0.125, 0.2161], ["Ge", 0.625, 0.875, 0.2161], ["Ge", 0.875, 0.625, 0.2161], ["Ge", 0.0, 0.25, 0.1729], ["Ge", 0.25, 0.0, 0.1729], ["Ge", 0.0, 0.75, 0.1729], ["Ge", 0.25, 0.5, 0.1729], ["Ge", 0.5, 0.25, 0.1729], ["Ge", 0.75, 0.0, 0.1729], ["Ge", 0.5, 0.75, 0.1729], ["Ge", 0.75, 0.5, 0.1729], ["Ge", 0.125, 0.125, 0.1297], ["Ge", 0.375, 0.375, 0.1297], ["Ge", 0.125, 0.625, 0.1297], ["Ge", 0.375, 0.875, 0.1297], ["Ge", 0.625, 0.125, 0.1297], ["Ge", 0.875, 0.375, 0.1297], ["Ge", 0.625, 0.625, 0.1297], ["Ge", 0.875, 0.875, 0.1297], ["Ge", 0.0001, 0.9995, 0.0857], ["Ge", 0.2426, 0.2559, 0.0871], ["Ge", 0.0024, 0.5011, 0.0835], ["Ge", 0.2499, 0.7501, 0.0818], ["Ge", 0.4936, 0.0021, 0.0874], ["Ge", 0.748, 0.2585, 0.0875], ["Ge", 0.494, 0.5074, 0.0852], ["Ge", 0.7535, 0.7539, 0.0853], ["Ge", 0.1298, 0.3776, 0.0384], ["Ge", 0.3897, 0.1522, 0.0463], ["Ge", 0.1317, 0.8904, 0.0383], ["Ge", 0.3742, 0.6208, 0.0352], ["Ge", 0.6423, 0.405, 0.0455], ["Ge", 0.8682, 0.1274, 0.0468], ["Ge", 0.6228, 0.8819, 0.0449], ["Ge", 0.8887, 0.6398, 0.0409], ["Ge", 0.9905, 0.2445, 0.0019], ["Ge", 0.2609, 0.0373, 0.001], ["Ge", 0.0096, 0.7633, 0.995], ["Ge", 0.2979, 0.4456, 0.9916], ["Ge", 0.5543, 0.2936, 0.992], ["Ge", 0.7041, 0.0496, 0.0067], ["Ge", 0.5202, 0.7487, 0.9994], ["Ge", 0.7352, 0.5539, 0.9986], ["Si", 0.0198, 0.2596, 0.8055], ["Si", 0.6825, 0.0231, 0.9147], ["O", 0.9076, 0.2131, 0.8322], ["Si", 0.1806, 0.4291, 0.5389], ["Y", 0.3739, 0.7412, 0.5891], ["O", 0.3106, 0.5126, 0.709], ["O", 0.4006, 0.8839, 0.5498], ["O", 0.6264, 0.6506, 0.9788], ["O", 0.9644, 0.7456, 0.8406], ["O", 0.1354, 0.0381, 0.902], ["O", 0.2159, 0.8853, 0.6907], ["O", 0.6981, 0.549, 0.5249], ["O", 0.5423, 0.3933, 0.5348], ["O", 0.122, 0.8169, 0.8955], ["O", 0.7341, 0.7284, 0.4779], ["O", 0.4047, 0.3283, 0.9831], ["Si", 0.5154, 0.0748, 0.6928], ["Si", 0.793, 0.6007, 0.8023], ["O", 0.2325, 0.9917, 0.7844], ["Y", 0.8257, 0.7365, 0.6965], ["O", 0.1512, 0.6674, 0.7068], ["O", 0.6224, 0.9409, 0.5224], ["O", 0.9229, 0.346, 0.6426], ["O", 0.2159, 0.4598, 0.864], ["O", 0.8656, 0.5448, 0.8418], ["O", 0.2483, 0.4582, 0.9415], ["Si", 0.4971, 0.8742, 0.515], ["Si", 0.1689, 0.4722, 0.8179], ["O", 0.0939, 0.8074, 0.7768], ["O", 0.2863, 0.674, 0.9041], ["Si", 0.146, 0.2261, 0.5909], ["Si", 0.4316, 0.9411, 0.9291], ["O", 0.7153, 0.5202, 0.7716], ["O", 0.12, 0.362, 0.5767], ["O", 0.0206, 0.0239, 0.755], ["O", 0.8941, 0.8664, 0.4503], ["O", 0.144, 0.1883, 0.8123], ["O", 0.3757, 0.2363, 0.519], ["O", 0.6375, 0.3093, 0.9452], ["O", 0.2337, 0.7328, 0.4913], ["Si", 0.0981, 0.9472, 0.787], ["Si", 0.6311, 0.4417, 0.5012], ["O", 0.0942, 0.6107, 0.4449], ["O", 0.0166, 0.5575, 0.6097], ["Si", 0.3859, 0.2617, 0.6362], ["O", 0.3738, 0.17, 0.7887], ["O", 0.1813, 0.1534, 0.5491], ["O", 0.749, 0.0672, 0.9557], ["O", 0.4394, 0.1588, 0.6627], ["O", 0.7991, 0.8841, 0.6569], ["O", 0.7236, 0.7629, 0.5578], ["O", 0.5102, 0.6185, 0.7869], ["O", 0.8914, 0.8345, 0.9684], ["Si", 0.1141, 0.659, 0.613], ["Si", 0.1477, 0.6882, 0.9144], ["O", 0.9569, 0.1741, 0.9078], ["O", 0.0505, 0.5978, 0.8941], ["O", 0.8749, 0.3011, 0.9704], ["O", 0.4363, 0.3296, 0.7383], ["O", 0.8964, 0.6634, 0.773], ["O", 0.2349, 0.6034, 0.6348], ["Si", 0.6067, 0.5956, 0.7483], ["O", 0.3901, 0.8159, 0.6434], ["O", 0.0496, 0.3936, 0.8152], ["O", 0.7134, 0.8842, 0.9124], ["O", 0.494, 0.7062, 0.8649], ["O", 0.0398, 0.9841, 0.4838], ["O", 0.1147, 0.5475, 0.525], ["O", 0.1736, 0.7135, 0.57], ["O", 0.3953, 0.3309, 0.8906], ["O", 0.4492, 0.2792, 0.5926], ["O", 0.3761, 0.3585, 0.4432], ["O", 0.2759, 0.4679, 0.7875], ["Si", 0.9401, 0.2029, 0.6451], ["Si", 0.9702, 0.4798, 0.6515], ["Si", 0.43, 0.4319, 0.7059], ["O", 0.4557, 0.9227, 0.4701], ["O", 0.9259, 0.9299, 0.8971], ["Si", 0.242, 0.1343, 0.7803], ["O", 0.3216, 0.4459, 0.5507], ["O", 0.5314, 0.7281, 0.5175], ["O", 0.0498, 0.9632, 0.8328], ["Si", 0.3599, 0.7546, 0.8699], ["Y", 0.304, 0.6568, 0.771], ["O", 0.5518, 0.1387, 0.735], ["Si", 0.1043, 0.7977, 0.6882], ["Y", 0.5672, 0.3247, 0.8659], ["O", 0.1723, 0.2685, 0.9054], ["O", 0.228, 0.152, 0.4637], ["O", 0.2995, 0.7524, 0.8267], ["O", 0.5707, 0.1399, 0.0029], ["O", 0.8811, 0.5652, 0.6733], ["O", 0.6645, 0.7087, 0.729], ["O", 0.7927, 0.3254, 0.8925], ["O", 0.1118, 0.6021, 0.8039], ["O", 0.738, 0.1097, 0.8791], ["O", 0.7779, 0.496, 0.9504], ["Si", 0.9479, 0.8828, 0.4992], ["Si", 0.4219, 0.3383, 0.5497], ["O", 0.9119, 0.4051, 0.4546], ["O", 0.0941, 0.1548, 0.9711], ["Si", 0.2665, 0.3774, 0.8998], ["Si", 0.8451, 0.8357, 0.9212], ["Si", 0.8519, 0.2003, 0.8767], ["O", 0.0776, 0.7717, 0.639], ["O", 0.3329, 0.0159, 0.9545], ["Si", 0.4907, 0.2281, 0.7679], ["O", 0.7117, 0.984, 0.5932], ["O", 0.9806, 0.2476, 0.7583], ["Si", 0.5706, 0.6266, 0.8344], ["Si", 0.7454, 0.0039, 0.6417], ["O", 0.6983, 0.6896, 0.8238], ["O", 0.5908, 0.4999, 0.8532], ["O", 0.2489, 0.2323, 0.6249], ["O", 0.431, 0.967, 0.7035], ["Si", 0.1299, 0.6883, 0.5219], ["Si", 0.7289, 0.9078, 0.5536], ["O", 0.9846, 0.8289, 0.7083], ["O", 0.5724, 0.2667, 0.8046], ["O", 0.3819, 0.7478, 0.7218], ["O", 0.5602, 0.5126, 0.4655], ["O", 0.1905, 0.1701, 0.7352], ["Si", 0.3587, 0.8512, 0.6908], ["O", 0.8467, 0.7013, 0.9055], ["O", 0.1754, 0.3394, 0.5007], ["O", 0.0092, 0.7623, 0.5148], ["O", 0.7035, 0.3295, 0.4843], ["O", 0.3737, 0.8877, 0.8888], ["O", 0.6196, 0.1254, 0.4512], ["O", 0.5397, 0.0313, 0.9159], ["Si", 0.0596, 0.9344, 0.8804], ["O", 0.4777, 0.8344, 0.9575], ["Si", 0.6715, 0.6875, 0.5195], ["Si", 0.2014, 0.5544, 0.682], ["Si", 0.9296, 0.6395, 0.8721], ["O", 0.098, 0.4594, 0.6753], ["O", 0.8224, 0.1268, 0.6403], ["Si", 0.7755, 0.3572, 0.941], ["Si", 0.0166, 0.7047, 0.7972], ["Si", 0.0483, 0.1482, 0.7316], ["O", 0.1156, 0.6915, 0.9632], ["O", 0.0058, 0.159, 0.6858], ["O", 0.6287, 0.0373, 0.6671], ["O", 0.5412, 0.5172, 0.7134], ["O", 0.413, 0.385, 0.6595], ["O", 0.028, 0.1682, 0.6077], ["Si", 0.0937, 0.1617, 0.9203], ["O", 0.8535, 0.9336, 0.5302], ["Si", 0.2381, 0.2111, 0.5085]]}, "structure_after_r2scan": {"lattice_angstrom": [[11.361, 0.0, 0.0], [0.0, 11.361, 0.0], [0.0, 0.0, 32.852]], "sites_fractional": [["Ge", 0.9995, 0.9887, 0.4297], ["Ge", 0.2756, 0.2526, 0.4237], ["Ge", 0.9963, 0.4837, 0.4265], ["Ge", 0.2077, 0.7017, 0.4373], ["Ge", 0.5299, 0.0176, 0.4322], ["Ge", 0.7201, 0.2546, 0.4395], ["Ge", 0.4749, 0.4643, 0.4236], ["Ge", 0.7765, 0.7613, 0.4289], ["Ge", 0.1311, 0.3691, 0.3868], ["Ge", 0.388, 0.1133, 0.3864], ["Ge", 0.1317, 0.8642, 0.3907], ["Ge", 0.3678, 0.6227, 0.392], ["Ge", 0.6249, 0.3669, 0.3847], ["Ge", 0.8721, 0.1399, 0.3973], ["Ge", 0.6347, 0.8779, 0.3897], ["Ge", 0.8791, 0.6173, 0.3865], ["Ge", 0.9985, 0.2481, 0.3468], ["Ge", 0.2511, 0.9954, 0.3462], ["Ge", 0.9995, 0.7499, 0.3452], ["Ge", 0.2501, 0.5004, 0.345], ["Ge", 0.4999, 0.2448, 0.343], ["Ge", 0.7573, 0.0071, 0.3476], ["Ge", 0.4995, 0.7511, 0.3484], ["Ge", 0.7475, 0.4999, 0.3447], ["Ge", 0.125, 0.125, 0.3026], ["Ge", 0.375, 0.375, 0.3026], ["Ge", 0.125, 0.625, 0.3026], ["Ge", 0.375, 0.875, 0.3026], ["Ge", 0.625, 0.125, 0.3026], ["Ge", 0.875, 0.375, 0.3026], ["Ge", 0.625, 0.625, 0.3026], ["Ge", 0.875, 0.875, 0.3026], ["Ge", 0.0, 0.0, 0.2594], ["Ge", 0.25, 0.25, 0.2594], ["Ge", 0.0, 0.5, 0.2594], ["Ge", 0.25, 0.75, 0.2594], ["Ge", 0.5, 0.0, 0.2594], ["Ge", 0.75, 0.25, 0.2594], ["Ge", 0.5, 0.5, 0.2594], ["Ge", 0.75, 0.75, 0.2594], ["Ge", 0.125, 0.375, 0.2161], ["Ge", 0.375, 0.125, 0.2161], ["Ge", 0.125, 0.875, 0.2161], ["Ge", 0.375, 0.625, 0.2161], ["Ge", 0.625, 0.375, 0.2161], ["Ge", 0.875, 0.125, 0.2161], ["Ge", 0.625, 0.875, 0.2161], ["Ge", 0.875, 0.625, 0.2161], ["Ge", 0.0, 0.25, 0.1729], ["Ge", 0.25, 0.0, 0.1729], ["Ge", 0.0, 0.75, 0.1729], ["Ge", 0.25, 0.5, 0.1729], ["Ge", 0.5, 0.25, 0.1729], ["Ge", 0.75, 0.0, 0.1729], ["Ge", 0.5, 0.75, 0.1729], ["Ge", 0.75, 0.5, 0.1729], ["Ge", 0.125, 0.125, 0.1297], ["Ge", 0.375, 0.375, 0.1297], ["Ge", 0.125, 0.625, 0.1297], ["Ge", 0.375, 0.875, 0.1297], ["Ge", 0.625, 0.125, 0.1297], ["Ge", 0.875, 0.375, 0.1297], ["Ge", 0.625, 0.625, 0.1297], ["Ge", 0.875, 0.875, 0.1297], ["Ge", 0.0035, 0.9961, 0.0869], ["Ge", 0.2419, 0.2534, 0.0876], ["Ge", 0.0027, 0.5001, 0.0842], ["Ge", 0.2493, 0.7503, 0.0824], ["Ge", 0.4912, 0.0041, 0.0866], ["Ge", 0.7502, 0.256, 0.0881], ["Ge", 0.4945, 0.5066, 0.0861], ["Ge", 0.7542, 0.7519, 0.0863], ["Ge", 0.13, 0.3763, 0.0391], ["Ge", 0.3912, 0.161, 0.0463], ["Ge", 0.1319, 0.8896, 0.038], ["Ge", 0.3729, 0.6206, 0.0362], ["Ge", 0.639, 0.3983, 0.047], ["Ge", 0.8723, 0.1221, 0.0484], ["Ge", 0.6247, 0.8801, 0.0465], ["Ge", 0.8871, 0.6356, 0.0416], ["Ge", 0.9921, 0.2396, 0.0042], ["Ge", 0.2576, 0.0451, 0.0025], ["Ge", 0.0079, 0.7602, 0.9967], ["Ge", 0.2961, 0.4482, 0.9926], ["Ge", 0.5439, 0.2789, 0.9979], ["Ge", 0.7143, 0.0406, 0.0076], ["Ge", 0.5208, 0.7465, 0.0023], ["Ge", 0.732, 0.5474, 0.001], ["Si", 0.0178, 0.2552, 0.8071], ["Si", 0.6827, 0.017, 0.9164], ["O", 0.908, 0.2136, 0.8359], ["Si", 0.1703, 0.4252, 0.5396], ["Y", 0.3687, 0.7524, 0.5881], ["O", 0.304, 0.5078, 0.7109], ["O", 0.4014, 0.8934, 0.5496], ["O", 0.6276, 0.6491, 0.9822], ["O", 0.9617, 0.7391, 0.8421], ["O", 0.1326, 0.0334, 0.9027], ["O", 0.2098, 0.8813, 0.6932], ["O", 0.69, 0.5514, 0.5264], ["O", 0.5317, 0.3994, 0.5351], ["O", 0.1199, 0.8128, 0.897], ["O", 0.7353, 0.7268, 0.4786], ["O", 0.409, 0.3443, 0.9809], ["Si", 0.5087, 0.0716, 0.6926], ["Si", 0.79, 0.5928, 0.8043], ["O", 0.2272, 0.985, 0.7861], ["Y", 0.8187, 0.7315, 0.6952], ["O", 0.1471, 0.6633, 0.708], ["O", 0.6238, 0.9451, 0.5221], ["O", 0.9199, 0.3414, 0.6433], ["O", 0.2076, 0.4535, 0.866], ["O", 0.8622, 0.5378, 0.8442], ["O", 0.2412, 0.4591, 0.943], ["Si", 0.4974, 0.8811, 0.5145], ["Si", 0.1683, 0.4687, 0.8192], ["O", 0.0883, 0.8012, 0.7777], ["O", 0.2845, 0.6708, 0.9055], ["Si", 0.1393, 0.2211, 0.5908], ["Si", 0.4305, 0.9374, 0.9317], ["O", 0.7106, 0.5122, 0.7742], ["O", 0.1091, 0.3561, 0.5768], ["O", 0.0169, 0.0173, 0.7555], ["O", 0.8919, 0.8651, 0.4503], ["O", 0.1411, 0.1827, 0.8146], ["O", 0.369, 0.2364, 0.5198], ["O", 0.6341, 0.2989, 0.9517], ["O", 0.2308, 0.7261, 0.4918], ["Si", 0.0927, 0.9406, 0.7877], ["Si", 0.624, 0.4448, 0.502], ["O", 0.0874, 0.6059, 0.447], ["O", 0.0138, 0.5536, 0.6106], ["Si", 0.3797, 0.2582, 0.6364], ["O", 0.371, 0.1596, 0.7904], ["O", 0.1757, 0.1496, 0.549], ["O", 0.7561, 0.0584, 0.9564], ["O", 0.4322, 0.1518, 0.6615], ["O", 0.7908, 0.8799, 0.6567], ["O", 0.7214, 0.7656, 0.558], ["O", 0.5084, 0.6153, 0.7886], ["O", 0.8885, 0.8299, 0.9702], ["Si", 0.1127, 0.6538, 0.6136], ["Si", 0.1456, 0.684, 0.9159], ["O", 0.9554, 0.1706, 0.9114], ["O", 0.0478, 0.5935, 0.8963], ["O", 0.8731, 0.2963, 0.9744], ["O", 0.4235, 0.3243, 0.7411], ["O", 0.8937, 0.6535, 0.775], ["O", 0.2311, 0.5971, 0.6361], ["Si", 0.6037, 0.5874, 0.75], ["O", 0.3824, 0.8164, 0.6441], ["O", 0.05, 0.3899, 0.8143], ["O", 0.7108, 0.8773, 0.9142], ["O", 0.4917, 0.7025, 0.8664], ["O", 0.0381, 0.9835, 0.4831], ["O", 0.1044, 0.5445, 0.5265], ["O", 0.1711, 0.7088, 0.5704], ["O", 0.3909, 0.3293, 0.8926], ["O", 0.4442, 0.2819, 0.5934], ["O", 0.3733, 0.3608, 0.4445], ["O", 0.2796, 0.4681, 0.7908], ["Si", 0.9371, 0.1985, 0.6462], ["Si", 0.9665, 0.4754, 0.652], ["Si", 0.4219, 0.4253, 0.7082], ["O", 0.4563, 0.9303, 0.4701], ["O", 0.9239, 0.9242, 0.8989], ["Si", 0.238, 0.1274, 0.7821], ["O", 0.3103, 0.4432, 0.552], ["O", 0.5294, 0.735, 0.517], ["O", 0.0445, 0.9574, 0.8336], ["Si", 0.358, 0.7521, 0.8714], ["Y", 0.3025, 0.6554, 0.7725], ["O", 0.5455, 0.1377, 0.7346], ["Si", 0.0994, 0.7923, 0.689], ["Y", 0.5601, 0.3208, 0.8665], ["O", 0.1719, 0.2637, 0.9094], ["O", 0.2263, 0.1521, 0.4635], ["O", 0.2968, 0.7511, 0.8284], ["O", 0.5826, 0.1253, 0.0053], ["O", 0.8757, 0.5599, 0.6735], ["O", 0.6625, 0.6987, 0.73], ["O", 0.7872, 0.3174, 0.8968], ["O", 0.1112, 0.5985, 0.8059], ["O", 0.7386, 0.1028, 0.8807], ["O", 0.7724, 0.4878, 0.9531], ["Si", 0.9469, 0.8824, 0.4988], ["Si", 0.4141, 0.3394, 0.5502], ["O", 0.9021, 0.3934, 0.4515], ["O", 0.0974, 0.1454, 0.9735], ["Si", 0.2619, 0.375, 0.902], ["Si", 0.8429, 0.83, 0.9228], ["Si", 0.8506, 0.196, 0.8798], ["O", 0.0776, 0.7673, 0.6396], ["O", 0.3313, 0.0123, 0.9572], ["Si", 0.4843, 0.2224, 0.7688], ["O", 0.7114, 0.986, 0.5932], ["O", 0.9752, 0.2392, 0.7605], ["Si", 0.5681, 0.6229, 0.8359], ["Si", 0.7402, 0.0018, 0.6421], ["O", 0.697, 0.6837, 0.8257], ["O", 0.5869, 0.496, 0.8551], ["O", 0.2428, 0.2305, 0.6247], ["O", 0.425, 0.9644, 0.705], ["Si", 0.1252, 0.6842, 0.5221], ["Si", 0.7289, 0.9101, 0.5534], ["O", 0.9782, 0.8212, 0.7087], ["O", 0.5662, 0.2621, 0.8055], ["O", 0.3793, 0.7446, 0.7225], ["O", 0.5559, 0.516, 0.4659], ["O", 0.1861, 0.1652, 0.7375], ["Si", 0.3528, 0.8485, 0.6918], ["O", 0.8457, 0.6951, 0.9077], ["O", 0.1671, 0.3368, 0.501], ["O", 0.0073, 0.7625, 0.5152], ["O", 0.6974, 0.3327, 0.4858], ["O", 0.3729, 0.8841, 0.8913], ["O", 0.6234, 0.1299, 0.4511], ["O", 0.54, 0.0268, 0.9192], ["Si", 0.0566, 0.9291, 0.8812], ["O", 0.4748, 0.8303, 0.9603], ["Si", 0.6681, 0.6901, 0.5198], ["Si", 0.1965, 0.5501, 0.6831], ["Si", 0.9272, 0.6335, 0.8737], ["O", 0.0922, 0.4556, 0.6771], ["O", 0.8186, 0.1231, 0.6434], ["Si", 0.7689, 0.3476, 0.9454], ["Si", 0.0132, 0.6976, 0.7985], ["Si", 0.0442, 0.1429, 0.7329], ["O", 0.1142, 0.6889, 0.9649], ["O", 0.0042, 0.1575, 0.687], ["O", 0.6224, 0.0331, 0.6673], ["O", 0.535, 0.5077, 0.7163], ["O", 0.4066, 0.3773, 0.662], ["O", 0.0238, 0.1607, 0.6089], ["Si", 0.0931, 0.1555, 0.9223], ["O", 0.854, 0.9342, 0.5303], ["Si", 0.2323, 0.2095, 0.5085]]}, "definitions": "The barrier for holes is the channel's valence edge less the insulator's, and that for electrons is the insulator's conduction edge less the channel's. By our own rule, the glass's valence edge passes over one filled level for every 20 anions, which in oxides usually puts it 0.2 to 0.7 eV under the highest, and with nitrogen can put it further. Its conduction edge passes over up to as many empty levels that are spread over fewer than ten atoms.", "run_times": ["r²SCAN and HSE06 on the channel's crystal in our DFT code (8 atoms): 44 s on 16 vCPUs (Intel Xeon).", "melt, quench and vibrations of the glass with PET-MAD, 6 runs (115 atoms): 2,351 to 2,452 s each on 4 vCPUs (AMD EPYC).", "r²SCAN relaxation of the glass in our DFT code, 6 runs (115 atoms): 103 to 440 s each on 16 vCPUs (AMD EPYC).", "levels of the glass in our DFT code, once with HSE06 and twice with dielectric-dependent PBE0, 6 runs (115 atoms): 226 to 365 s each on 16 vCPUs (AMD EPYC).", "melt and quench of the insulator on the channel with PET-MAD, 10 runs (237 atoms): 557 to 1,557 s each on 16 vCPUs (AMD EPYC, Intel Xeon).", "r²SCAN relaxation of the stack in our DFT code, 10 runs (237 atoms): 223 to 497 s each on 16 vCPUs (AMD EPYC, Intel Xeon)."]}